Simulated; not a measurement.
{"material": "amorphous La₁O₁.₂₉N₀.₁₄ on InP", "family": "amorphous insulators on silicon, germanium and other cubic channels", "design": {"channel": "InP", "host": "La", "guest": null, "share": 0.3, "nitrogen": 0.1}, "what": "one periodic stack of amorphous La₁O₁.₂₉N₀.₁₄ and InP(001), with two interfaces", "formula": "In48La52N8O78P40", "method": "A stack is periodic, with two abrupt interfaces on InP(001), and has no native oxide, interlayer, hydrogen or fixed charge. Both of the channel's faces end in In. The insulator has just enough extra anions to take the electrons of the faces' cut bonds. The insulator was melted and quenched between the faces by the learned potential PET-MAD, with every mass set to 25 u, under restraints that keep the channel whole, its back bonds free of anions, the anions apart and the film unpolarised. Then r²SCAN relaxed it for up to about eight steps at one k-point, with the channel's inner planes held, and lined up the two sides by the potentials at their atoms. The insulator's edges are medians over 6 cells of the glass alone, which PET-MAD quenched and r²SCAN relaxed. They are from PBE0 with 1/ε∞ of exact exchange, in one snapshot of PET-MAD's zero-point and 300 K vibrations. The channel's edges are HSE06's at r²SCAN's lattice, with the valence edge raised as spin–orbit coupling raises r²SCAN's. The code is our DFT code, but for the channel's lattice and spin–orbit shift and the glass's ε∞, which are VASP's.", "check_against_measurements": {"summary": "This method failed its check, against internal photoemission from one group on 12 channels and photoemission from seven groups on silicon. Between channels, a change in the insulator's conduction edge over the channel's valence edge was 0.68 eV off (root mean square), where 0.5 was allowed and predicting no change gives 0.70. A change of insulator was 0.69 eV off for electrons, against 0.64, and 0.87 for holes, against 0.92. Without silica, both were about twice as far off as predicting no change. Against internal photoemission, the conduction edges of insulators other than silica lay 0.5 eV too low on silicon, on average, and 0.5 eV too high on germanium. Barriers for holes were 0.7 eV too high on average, and Al₂O₃'s and HfO₂'s on silicon 0.9 to 2.3 eV too high. Nine of the alloy channels weren't compared, SiGe among them. The channel's gap, which the barrier for electrons subtracts, is unchecked, as are the density, the permittivity and the bonds.", "properties": {}}, "caveats": ["The potential feels no long-range field, and it sets where the ions near the interface end up, and so the interface's dipole. Melting eight pairs again in r²SCAN moved their mean barriers by up to 0.7 eV, and the standard errors leave that out.", "A stack has a gap if r²SCAN gives it over 0.3 eV at its one k-point. The others are averaged in, and the mean is unsound if they are the majority.", "By our own rule, a cell is partly crystallised if its cations' strongest Bragg peak is over half a perfect crystal's. Glassy ones have 0.15 to 0.4 of it, and some lie between.", "The hybrid's gaps of these glasses can miss those of real films by about 2 eV either way. Silica's is 9.9 eV against a measured 8.9 (Afanas'ev and Stesmans, 2000)."], "this_stack": {"electron_barrier_ev": 2.174, "hole_barrier_ev": 0.415, "r2scan_gap_at_one_k_point_ev": 1.22}, "mean_of_all_stacks": {"electron_barrier_ev": 2.099, "hole_barrier_ev": 0.49, "percent_with_a_gap": 80.0}, "partly_crystallised": false, "strongest_bragg_peak_of_the_cations": 0.262, "mean_atom_of_the_channel_faces": {"bonds_to_insulator_anions": 2.0, "bonds_to_insulator_cations": 0.0, "bonds_along_the_face": 0.0, "share_with_under_four_bonds": 0.062}, "largest_force_left_ev_angstrom": 0.312, "quench_ps": 14.1, "structure_from_learned_potential": {"lattice_angstrom": [[11.81, 0.0, 0.0], [0.0, 11.81, 0.0], [0.0, 0.0, 35.248]], "sites_fractional": [["In", 0.9661, 0.9629, 0.4235], ["In", 0.2948, 0.2752, 0.4156], ["In", 0.0329, 0.5331, 0.4151], ["In", 0.2537, 0.7688, 0.4179], ["In", 0.4827, 0.9901, 0.4368], ["In", 0.7376, 0.2591, 0.4194], ["In", 0.5152, 0.5226, 0.4187], ["In", 0.7283, 0.7398, 0.418], ["P", 0.1368, 0.379, 0.3776], ["P", 0.3894, 0.1166, 0.3808], ["P", 0.1152, 0.8804, 0.3776], ["P", 0.3769, 0.6353, 0.3775], ["P", 0.6189, 0.3784, 0.3761], ["P", 0.8725, 0.1259, 0.3828], ["P", 0.6158, 0.8836, 0.3798], ["P", 0.8751, 0.6257, 0.3779], ["In", 0.002, 0.2509, 0.3366], ["In", 0.2517, 0.004, 0.3366], ["In", 0.9986, 0.7504, 0.3345], ["In", 0.2561, 0.5063, 0.3345], ["In", 0.4985, 0.246, 0.3346], ["In", 0.7463, 0.998, 0.3367], ["In", 0.5052, 0.7572, 0.3351], ["In", 0.7527, 0.5004, 0.3347], ["P", 0.125, 0.125, 0.2932], ["P", 0.375, 0.375, 0.2932], ["P", 0.125, 0.625, 0.2932], ["P", 0.375, 0.875, 0.2932], ["P", 0.625, 0.125, 0.2932], ["P", 0.875, 0.375, 0.2932], ["P", 0.625, 0.625, 0.2932], ["P", 0.875, 0.875, 0.2932], ["In", 0.0, 0.0, 0.2513], ["In", 0.25, 0.25, 0.2513], ["In", 0.0, 0.5, 0.2513], ["In", 0.25, 0.75, 0.2513], ["In", 0.5, 0.0, 0.2513], ["In", 0.75, 0.25, 0.2513], ["In", 0.5, 0.5, 0.2513], ["In", 0.75, 0.75, 0.2513], ["P", 0.125, 0.375, 0.2094], ["P", 0.375, 0.125, 0.2094], ["P", 0.125, 0.875, 0.2094], ["P", 0.375, 0.625, 0.2094], ["P", 0.625, 0.375, 0.2094], ["P", 0.875, 0.125, 0.2094], ["P", 0.625, 0.875, 0.2094], ["P", 0.875, 0.625, 0.2094], ["In", 0.0, 0.25, 0.1675], ["In", 0.25, 0.0, 0.1675], ["In", 0.0, 0.75, 0.1675], ["In", 0.25, 0.5, 0.1675], ["In", 0.5, 0.25, 0.1675], ["In", 0.75, 0.0, 0.1675], ["In", 0.5, 0.75, 0.1675], ["In", 0.75, 0.5, 0.1675], ["P", 0.125, 0.125, 0.1256], ["P", 0.375, 0.375, 0.1256], ["P", 0.125, 0.625, 0.1256], ["P", 0.375, 0.875, 0.1256], ["P", 0.625, 0.125, 0.1256], ["P", 0.875, 0.375, 0.1256], ["P", 0.625, 0.625, 0.1256], ["P", 0.875, 0.875, 0.1256], ["In", 0.0035, 0.0018, 0.0829], ["In", 0.2456, 0.2509, 0.0806], ["In", 0.001, 0.5, 0.0834], ["In", 0.2518, 0.7492, 0.0851], ["In", 0.4982, 0.0042, 0.0839], ["In", 0.7481, 0.2517, 0.0822], ["In", 0.5034, 0.493, 0.0851], ["In", 0.7558, 0.7484, 0.0851], ["P", 0.1217, 0.3841, 0.0364], ["P", 0.3742, 0.1207, 0.0379], ["P", 0.1384, 0.8785, 0.0414], ["P", 0.3786, 0.6193, 0.0448], ["P", 0.6197, 0.3784, 0.0381], ["P", 0.8837, 0.1342, 0.0387], ["P", 0.6389, 0.8835, 0.0451], ["P", 0.877, 0.6289, 0.0403], ["In", 0.9515, 0.3041, 0.9969], ["In", 0.292, 0.9608, 0.9955], ["In", 0.0275, 0.7369, 0.0034], ["In", 0.2536, 0.5206, 0.9973], ["In", 0.5091, 0.2346, 0.9962], ["In", 0.7515, 0.0083, 0.0002], ["In", 0.5219, 0.7401, 0.0118], ["In", 0.7304, 0.526, 0.9987], ["La", 0.4637, 0.4554, 0.7587], ["O", 0.4939, 0.9344, 0.7293], ["O", 0.8411, 0.5375, 0.7043], ["O", 0.1311, 0.5637, 0.5358], ["O", 0.5003, 0.7533, 0.821], ["O", 0.1655, 0.9165, 0.7643], ["La", 0.4519, 0.9819, 0.6653], ["La", 0.9074, 0.6193, 0.5855], ["O", 0.2478, 0.113, 0.7137], ["La", 0.528, 0.7414, 0.7548], ["O", 0.3349, 0.0151, 0.8346], ["O", 0.6411, 0.4098, 0.8701], ["O", 0.4093, 0.1653, 0.6391], ["O", 0.1436, 0.8837, 0.5348], ["O", 0.8168, 0.29, 0.7968], ["La", 0.6436, 0.1115, 0.9156], ["O", 0.3708, 0.4501, 0.8248], ["O", 0.4639, 0.1313, 0.479], ["O", 0.5039, 0.9709, 0.9046], ["O", 0.8266, 0.5855, 0.8793], ["La", 0.1991, 0.1384, 0.6522], ["O", 0.4064, 0.8338, 0.9779], ["La", 0.9976, 0.6079, 0.8374], ["La", 0.5124, 0.3237, 0.4963], ["La", 0.1987, 0.4245, 0.4912], ["O", 0.8916, 0.6776, 0.5211], ["La", 0.1459, 0.7403, 0.9134], ["O", 0.7899, 0.205, 0.8798], ["O", 0.7125, 0.8185, 0.7677], ["O", 0.4465, 0.5588, 0.6215], ["O", 0.0637, 0.0654, 0.8791], ["N", 0.5939, 0.9102, 0.4769], ["O", 0.6108, 0.3968, 0.711], ["O", 0.4989, 0.6058, 0.7055], ["O", 0.0327, 0.038, 0.4731], ["O", 0.7022, 0.7505, 0.6821], ["La", 0.3409, 0.2191, 0.5766], ["O", 0.4785, 0.2553, 0.771], ["N", 0.6748, 0.0405, 0.8089], ["La", 0.5753, 0.247, 0.6711], ["La", 0.5269, 0.9412, 0.8389], ["N", 0.6301, 0.6218, 0.454], ["La", 0.6832, 0.0094, 0.7421], ["O", 0.6356, 0.6598, 0.9722], ["O", 0.8846, 0.1828, 0.6012], ["O", 0.3907, 0.4045, 0.4465], ["La", 0.7244, 0.3048, 0.5731], ["O", 0.0037, 0.4936, 0.6243], ["La", 0.7952, 0.3552, 0.7373], ["O", 0.612, 0.7786, 0.5423], ["O", 0.0714, 0.296, 0.5228], ["La", 0.9455, 0.1868, 0.8356], ["O", 0.3651, 0.0241, 0.5479], ["La", 0.4448, 0.3967, 0.8951], ["N", 0.7659, 0.2994, 0.475], ["La", 0.1426, 0.9446, 0.831], ["O", 0.3431, 0.6546, 0.7667], ["La", 0.3345, 0.1149, 0.7714], ["O", 0.3798, 0.6833, 0.5455], ["La", 0.5604, 0.033, 0.5301], ["O", 0.4754, 0.2382, 0.9388], ["La", 0.1875, 0.3642, 0.8202], ["O", 0.6902, 0.81, 0.872], ["La", 0.8637, 0.1201, 0.6669], ["O", 0.9363, 0.7313, 0.7868], ["O", 0.6486, 0.0336, 0.6552], ["O", 0.3197, 0.7836, 0.8918], ["O", 0.838, 0.4162, 0.9677], ["O", 0.7236, 0.6409, 0.6088], ["La", 0.9676, 0.0085, 0.571], ["O", 0.3444, 0.3746, 0.5337], ["La", 0.7977, 0.4934, 0.4932], ["La", 0.9826, 0.2359, 0.4712], ["O", 0.485, 0.5986, 0.886], ["O", 0.964, 0.0099, 0.804], ["O", 0.8644, 0.4366, 0.5562], ["La", 0.7682, 0.8443, 0.507], ["La", 0.1528, 0.7112, 0.7616], ["O", 0.0073, 0.3721, 0.8626], ["La", 0.3386, 0.1096, 0.896], ["O", 0.1486, 0.6399, 0.4465], ["O", 0.0432, 0.0374, 0.6702], ["La", 0.0193, 0.4883, 0.6854], ["O", 0.9904, 0.4445, 0.4643], ["La", 0.3358, 0.6469, 0.8377], ["O", 0.1315, 0.1274, 0.5861], ["La", 0.6602, 0.5518, 0.6699], ["La", 0.4875, 0.7766, 0.92], ["La", 0.0839, 0.8348, 0.6525], ["O", 0.1072, 0.5236, 0.7878], ["O", 0.7997, 0.9723, 0.944], ["O", 0.2178, 0.0141, 0.9456], ["La", 0.6416, 0.6046, 0.8462], ["O", 0.6655, 0.3608, 0.6311], ["La", 0.0571, 0.0592, 0.7431], ["La", 0.8544, 0.7513, 0.7256], ["N", 0.9209, 0.8501, 0.6108], ["La", 0.8209, 0.3928, 0.8982], ["O", 0.1973, 0.2315, 0.4627], ["O", 0.0169, 0.2455, 0.9462], ["O", 0.7272, 0.1886, 0.7109], ["La", 0.2627, 0.537, 0.5855], ["N", 0.2184, 0.701, 0.6206], ["O", 0.9968, 0.8248, 0.9529], ["O", 0.1615, 0.7462, 0.8276], ["La", 0.0779, 0.7213, 0.5035], ["O", 0.6299, 0.4538, 0.5326], ["N", 0.1552, 0.1836, 0.7933], ["La", 0.4829, 0.7512, 0.4871], ["O", 0.6437, 0.1315, 0.9808], ["O", 0.1345, 0.6291, 0.9717], ["O", 0.2638, 0.9425, 0.6408], ["La", 0.1357, 0.3967, 0.9186], ["La", 0.8277, 0.877, 0.8204], ["O", 0.5088, 0.1795, 0.8665], ["O", 0.5471, 0.2203, 0.553], ["O", 0.3078, 0.4504, 0.9473], ["La", 0.8249, 0.7739, 0.9185], ["La", 0.2354, 0.0311, 0.492], ["O", 0.8662, 0.9637, 0.7182], ["La", 0.0312, 0.3178, 0.5847], ["O", 0.9612, 0.797, 0.8733], ["N", 0.3325, 0.8811, 0.4576], ["O", 0.2186, 0.3443, 0.6104], ["La", 0.7119, 0.8455, 0.6265], ["O", 0.7793, 0.9993, 0.5448], ["O", 0.2639, 0.2967, 0.8833], ["O", 0.6056, 0.5495, 0.7839], ["O", 0.0478, 0.6963, 0.7011], ["La", 0.3006, 0.8498, 0.5783], ["La", 0.5607, 0.6093, 0.5698], ["O", 0.8641, 0.8358, 0.4466], ["O", 0.9494, 0.2967, 0.6955], ["La", 0.3818, 0.6918, 0.6608], ["La", 0.6296, 0.2398, 0.8208], ["O", 0.487, 0.8244, 0.6264], ["La", 0.0173, 0.0435, 0.9382], ["O", 0.1481, 0.5684, 0.8825]]}, "structure_after_r2scan": {"lattice_angstrom": [[11.81, 0.0, 0.0], [0.0, 11.81, 0.0], [0.0, 0.0, 35.248]], "sites_fractional": [["In", 0.9583, 0.9597, 0.4234], ["In", 0.2867, 0.2738, 0.417], ["In", 0.0264, 0.5273, 0.4171], ["In", 0.2429, 0.767, 0.4186], ["In", 0.4685, 0.9873, 0.4377], ["In", 0.731, 0.2593, 0.4191], ["In", 0.5109, 0.5192, 0.4192], ["In", 0.7212, 0.7341, 0.4166], ["P", 0.1342, 0.3799, 0.3774], ["P", 0.3837, 0.1166, 0.3812], ["P", 0.1092, 0.8801, 0.3772], ["P", 0.3727, 0.6357, 0.3784], ["P", 0.6141, 0.3782, 0.3752], ["P", 0.8682, 0.1253, 0.3823], ["P", 0.6117, 0.8837, 0.3797], ["P", 0.8726, 0.6225, 0.3778], ["In", 0.0006, 0.2494, 0.3375], ["In", 0.2489, 0.0023, 0.3372], ["In", 0.996, 0.7472, 0.3349], ["In", 0.2549, 0.5055, 0.3352], ["In", 0.4952, 0.2431, 0.335], ["In", 0.7443, 0.9959, 0.3371], ["In", 0.503, 0.7555, 0.3358], ["In", 0.7509, 0.4981, 0.3349], ["P", 0.125, 0.125, 0.2932], ["P", 0.375, 0.375, 0.2932], ["P", 0.125, 0.625, 0.2932], ["P", 0.375, 0.875, 0.2932], ["P", 0.625, 0.125, 0.2932], ["P", 0.875, 0.375, 0.2932], ["P", 0.625, 0.625, 0.2932], ["P", 0.875, 0.875, 0.2932], ["In", 0.0, 0.0, 0.2513], ["In", 0.25, 0.25, 0.2513], ["In", 0.0, 0.5, 0.2513], ["In", 0.25, 0.75, 0.2513], ["In", 0.5, 0.0, 0.2513], ["In", 0.75, 0.25, 0.2513], ["In", 0.5, 0.5, 0.2513], ["In", 0.75, 0.75, 0.2513], ["P", 0.125, 0.375, 0.2094], ["P", 0.375, 0.125, 0.2094], ["P", 0.125, 0.875, 0.2094], ["P", 0.375, 0.625, 0.2094], ["P", 0.625, 0.375, 0.2094], ["P", 0.875, 0.125, 0.2094], ["P", 0.625, 0.875, 0.2094], ["P", 0.875, 0.625, 0.2094], ["In", 0.0, 0.25, 0.1675], ["In", 0.25, 0.0, 0.1675], ["In", 0.0, 0.75, 0.1675], ["In", 0.25, 0.5, 0.1675], ["In", 0.5, 0.25, 0.1675], ["In", 0.75, 0.0, 0.1675], ["In", 0.5, 0.75, 0.1675], ["In", 0.75, 0.5, 0.1675], ["P", 0.125, 0.125, 0.1256], ["P", 0.375, 0.375, 0.1256], ["P", 0.125, 0.625, 0.1256], ["P", 0.375, 0.875, 0.1256], ["P", 0.625, 0.125, 0.1256], ["P", 0.875, 0.375, 0.1256], ["P", 0.625, 0.625, 0.1256], ["P", 0.875, 0.875, 0.1256], ["In", 0.0045, 0.0006, 0.0828], ["In", 0.2459, 0.2489, 0.0803], ["In", 0.0026, 0.4977, 0.0833], ["In", 0.2536, 0.747, 0.0846], ["In", 0.4984, 0.0033, 0.0835], ["In", 0.7476, 0.2506, 0.0818], ["In", 0.5036, 0.4923, 0.0846], ["In", 0.7558, 0.748, 0.0851], ["P", 0.1209, 0.3798, 0.0367], ["P", 0.3727, 0.1163, 0.0377], ["P", 0.1382, 0.8759, 0.0419], ["P", 0.3787, 0.6165, 0.0438], ["P", 0.617, 0.3737, 0.0377], ["P", 0.8815, 0.1296, 0.0395], ["P", 0.6382, 0.8818, 0.0448], ["P", 0.8757, 0.6251, 0.0414], ["In", 0.9495, 0.297, 0.9976], ["In", 0.2913, 0.9537, 0.9953], ["In", 0.0272, 0.7317, 0.0048], ["In", 0.2536, 0.5132, 0.9966], ["In", 0.5077, 0.2277, 0.995], ["In", 0.7494, 0.0068, 0.9993], ["In", 0.5238, 0.737, 0.0108], ["In", 0.731, 0.5207, 0.9997], ["La", 0.4614, 0.4357, 0.7602], ["O", 0.4745, 0.928, 0.7402], ["O", 0.836, 0.5229, 0.7011], ["O", 0.1267, 0.5604, 0.5357], ["O", 0.4887, 0.7381, 0.8227], ["O", 0.1605, 0.8981, 0.7664], ["La", 0.4097, 0.9781, 0.6736], ["La", 0.882, 0.6284, 0.589], ["O", 0.2572, 0.0791, 0.7126], ["La", 0.5168, 0.7213, 0.7554], ["O", 0.3278, 0.9983, 0.8353], ["O", 0.6362, 0.3983, 0.87], ["O", 0.3937, 0.1605, 0.6448], ["O", 0.126, 0.8813, 0.5367], ["O", 0.8204, 0.2794, 0.7976], ["La", 0.6353, 0.0992, 0.9139], ["O", 0.3676, 0.4283, 0.8239], ["O", 0.4446, 0.1244, 0.4798], ["O", 0.4951, 0.9605, 0.9028], ["O", 0.8182, 0.5728, 0.8815], ["La", 0.1749, 0.142, 0.6548], ["O", 0.4069, 0.8289, 0.9777], ["La", 0.9879, 0.5893, 0.8393], ["La", 0.5007, 0.3179, 0.4977], ["La", 0.1882, 0.4144, 0.4949], ["O", 0.8794, 0.6742, 0.5231], ["La", 0.1347, 0.7276, 0.9139], ["O", 0.7806, 0.1933, 0.8791], ["O", 0.6994, 0.8066, 0.7729], ["O", 0.4224, 0.5508, 0.6214], ["O", 0.0585, 0.0485, 0.8799], ["N", 0.5794, 0.9071, 0.4765], ["O", 0.6291, 0.3811, 0.72], ["O", 0.4699, 0.5582, 0.7072], ["O", 0.0225, 0.0337, 0.4727], ["O", 0.6505, 0.7216, 0.6949], ["La", 0.3449, 0.2166, 0.5821], ["O", 0.4791, 0.2256, 0.7565], ["N", 0.6744, 0.031, 0.8113], ["La", 0.5608, 0.2252, 0.6859], ["La", 0.5232, 0.9259, 0.8364], ["N", 0.6252, 0.6197, 0.4536], ["La", 0.6713, 0.988, 0.7412], ["O", 0.6402, 0.6558, 0.9725], ["O", 0.8444, 0.1826, 0.6013], ["O", 0.3867, 0.4012, 0.4468], ["La", 0.6977, 0.3054, 0.5802], ["O", 0.0089, 0.503, 0.6197], ["La", 0.8144, 0.3399, 0.7367], ["O", 0.5981, 0.7693, 0.5389], ["O", 0.0579, 0.2843, 0.5256], ["La", 0.9386, 0.1707, 0.8375], ["O", 0.3471, 0.0262, 0.5507], ["La", 0.4408, 0.3789, 0.8927], ["N", 0.7515, 0.2967, 0.4748], ["La", 0.1382, 0.9226, 0.8324], ["O", 0.3303, 0.6403, 0.7677], ["La", 0.3388, 0.0898, 0.7713], ["O", 0.3678, 0.6906, 0.546], ["La", 0.5492, 0.024, 0.5309], ["O", 0.4707, 0.2229, 0.9381], ["La", 0.1802, 0.348, 0.8193], ["O", 0.6797, 0.7965, 0.8745], ["La", 0.8575, 0.1101, 0.6647], ["O", 0.9234, 0.7132, 0.7892], ["O", 0.6104, 0.0211, 0.6696], ["O", 0.3066, 0.774, 0.8909], ["O", 0.8386, 0.4117, 0.9689], ["O", 0.7004, 0.6396, 0.6157], ["La", 0.9458, 0.9951, 0.57], ["O", 0.3351, 0.3641, 0.5355], ["La", 0.7846, 0.4872, 0.4978], ["La", 0.969, 0.229, 0.4733], ["O", 0.4752, 0.5842, 0.8868], ["O", 0.958, 0.9959, 0.8038], ["O", 0.8419, 0.4334, 0.5604], ["La", 0.7546, 0.836, 0.5052], ["La", 0.1403, 0.6941, 0.7623], ["O", 0.997, 0.3595, 0.8644], ["La", 0.3314, 0.0934, 0.8949], ["O", 0.1375, 0.6403, 0.4467], ["O", 0.0279, 0.0291, 0.6788], ["La", 0.0167, 0.4867, 0.6814], ["O", 0.9831, 0.4367, 0.4653], ["La", 0.3262, 0.6294, 0.8378], ["O", 0.0746, 0.1186, 0.5975], ["La", 0.6402, 0.5244, 0.6732], ["La", 0.476, 0.766, 0.9178], ["La", 0.0628, 0.8326, 0.6558], ["O", 0.0962, 0.5072, 0.7892], ["O", 0.794, 0.9641, 0.9439], ["O", 0.2129, 0.0043, 0.9464], ["La", 0.6342, 0.5936, 0.8471], ["O", 0.6335, 0.3419, 0.6392], ["La", 0.0602, 0.0499, 0.7465], ["La", 0.8346, 0.7205, 0.7296], ["N", 0.9058, 0.8407, 0.6121], ["La", 0.8139, 0.3813, 0.8995], ["O", 0.186, 0.2278, 0.4627], ["O", 0.0085, 0.2332, 0.9474], ["O", 0.7448, 0.1693, 0.7145], ["La", 0.2317, 0.5305, 0.5916], ["N", 0.2082, 0.697, 0.6268], ["O", 0.9881, 0.8166, 0.9552], ["O", 0.15, 0.7262, 0.8283], ["La", 0.0684, 0.7169, 0.5052], ["O", 0.6101, 0.454, 0.5336], ["N", 0.1535, 0.1731, 0.7899], ["La", 0.4686, 0.7454, 0.4873], ["O", 0.648, 0.1337, 0.9796], ["O", 0.1343, 0.625, 0.9736], ["O", 0.2366, 0.9493, 0.6389], ["La", 0.1316, 0.3797, 0.9189], ["La", 0.8206, 0.8644, 0.8226], ["O", 0.5017, 0.1743, 0.8642], ["O", 0.5344, 0.2118, 0.5546], ["O", 0.3038, 0.435, 0.948], ["La", 0.8153, 0.7603, 0.9206], ["La", 0.2274, 0.0314, 0.4934], ["O", 0.8202, 0.908, 0.7031], ["La", 0.0062, 0.3106, 0.5874], ["O", 0.9543, 0.7821, 0.8758], ["N", 0.3191, 0.8798, 0.4582], ["O", 0.1998, 0.3305, 0.6131], ["La", 0.6878, 0.8384, 0.6453], ["O", 0.7604, 0.9946, 0.5403], ["O", 0.2554, 0.2813, 0.8827], ["O", 0.596, 0.5471, 0.7846], ["O", 0.0296, 0.6857, 0.703], ["La", 0.2841, 0.8478, 0.5819], ["La", 0.5402, 0.6117, 0.5724], ["O", 0.8547, 0.8324, 0.4452], ["O", 0.96, 0.2885, 0.687], ["La", 0.372, 0.6775, 0.6643], ["La", 0.6348, 0.225, 0.8195], ["O", 0.4704, 0.8215, 0.6329], ["La", 0.0113, 0.0307, 0.939], ["O", 0.1388, 0.5542, 0.8848]]}, "definitions": "The barrier for holes is the channel's valence edge less the insulator's, and that for electrons is the insulator's conduction edge less the channel's. By our own rule, the glass's valence edge passes over one filled level for every 20 anions, which in oxides usually puts it 0.2 to 0.7 eV under the highest, and with nitrogen can put it further. Its conduction edge passes over up to as many empty levels that are spread over fewer than ten atoms.", "run_times": ["r²SCAN and HSE06 on the channel's crystal in our DFT code (8 atoms): 28 s on 16 vCPUs (AMD EPYC).", "melt, quench and vibrations of the glass with PET-MAD, 6 runs (90 atoms): 1,530 to 3,086 s each on 4 vCPUs (AMD EPYC).", "r²SCAN relaxation of the glass in our DFT code, 6 runs (90 atoms): 169 to 448 s each on 16 vCPUs (AMD EPYC, Intel Xeon).", "levels of the glass in our DFT code, once with HSE06 and twice with dielectric-dependent PBE0, 6 runs (90 atoms): 265 to 980 s each on 16 vCPUs (AMD EPYC, Intel Xeon).", "melt and quench of the insulator on the channel with PET-MAD, 10 runs (226 atoms): 437 to 1,526 s each on 16 vCPUs (AMD EPYC, Intel Xeon).", "r²SCAN relaxation of the stack in our DFT code, 10 runs (226 atoms): 283 to 969 s each on 16 vCPUs (AMD EPYC, Intel Xeon)."]}